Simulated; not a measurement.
{"material": "amorphous SiO₂/largely crystalline HfO₂ with an oxide layer of 75% Lu and 25% P", "family": "dipole layers between amorphous silica and largely crystalline hafnia", "design": {"dopant": "Lu", "codopant": "P", "share": 25}, "added_cations_1e14_per_cm2": {"Lu": 5.44, "P": 1.81}, "method": "Learned potentials made this structure. NEP89 quenched the two films, and PET-MAD relaxed them, and then, with every mass set to 25 u, melted the middle of the stack at 5000 K, held it at 3200 K for 4.5 ps, cooled it to 1400 K in 9 ps and then to 100 K, and relaxed it. r²SCAN at 500 eV (PAW, Γ point, dipole correction) then relaxed it for up to 12 steps, towards 0.12 eV/Å. Atoms tagged 0 stayed where the potentials put them, and those tagged 2 moved as one body. The undoped stacks' and crystalline oxides' values were calculated beforehand in the DFT code, with the same PAW files. A threshold shift is the vacuum step of a blank, which is the same stack with a layer of HfO₂, less this stack's. In trials with P alone, no chain of bonds joined the silica to the hafnia in 3 of 16 cells. The shift of such a cell is that of two separate faces with the oxide between them, and not of a bonded gate stack.", "check_against_measurements": "This method missed its check: for six elements, differences between mean shifts were 0.32 V off, where 0.25 was allowed and predicting no change gives 0.44. That supports a large change's direction, and not its size. The other quantities are unchecked. No measured shift was compared for Lu. No measured shift was compared for P.", "limits": "There is no silicon channel, gate metal or fixed charge, and the layer was put at the interface by hand. The potentials have no explicit long-range electrostatics. PET-MAD's energies favour large dipoles more than r²SCAN's do, so it probably exaggerates differences between layers. The slab's free faces can set its gap. The melt's height is fixed by an assumed volume for each oxide, which the added thickness mostly repeats.", "note": "This is one small glass. Its step scatters from glass to glass by 0.6 to 1.2 V, depending on the layer, so only the mean of many is a prediction. A state's shares are as the DFT code divides it among the atoms, and another division would give other shares.", "zero_of_the_shifts": "The blank only adds HfO₂ to HfO₂, which should shift nothing, yet its vacuum step lies 0.26 ± 0.05 V from that of the stack with no layer, for an unknown cause. So the zero of these shifts is unsure by about that much, and those from the blank were mostly more negative than the measured ones.", "threshold_shift_of_all_cells_V": {"mean": -0.301, "standard_error": 0.088, "cells": 125, "mean_from_the_stack_with_no_layer": -0.046}, "r2SCAN": {"vacuum_step_hafnia_less_silica_eV": -1.446, "slab_gap_eV": 4.092, "highest_filled_state_shares": {"O": 0.91, "Si": 0.0, "Hf": 0.04, "Lu": 0.05, "P": 0.0}, "lowest_empty_state_shares": {"O": 0.4, "Si": 0.0, "Hf": 0.6, "Lu": 0.0, "P": 0.0}, "threshold_shift_V": 0.343, "largest_force_left_eV_per_angstrom": 0.067, "dopants": {"Lu": {"effective_coordination_number": 5.03, "oxygen_bond_angstrom": 2.179, "share_of_its_oxygens_on_Si": 0.08, "share_of_its_oxygens_on_Hf": 0.76}, "P": {"effective_coordination_number": 3.97, "oxygen_bond_angstrom": 1.539, "share_of_its_oxygens_on_Si": 0.12, "share_of_its_oxygens_on_Hf": 0.5}}, "Si_O_Si_bridges": 46, "oxygens_on_one_Si": 4, "O_O_bonds": 0}, "structure_from_the_learned_potentials": {"cell_angstrom": [10.5, 10.5, 29.0], "elements": "O Si O Si O O Si Si O Si O Si O O O O Si O O O O Si Si O O O Si O O O O O Si O O O O Si O O O O Si O O Si Si Si O O O Si O O Si O O O O O O Si Si O O O O O Si Si Si Si O O O O O Hf O Hf O Hf O O O O Hf O O O Hf O O O Hf Hf O O O O O Hf O O O Hf O O O O O Hf Hf Hf Hf Hf Hf O O Hf O O O O Hf Hf O Hf O O Hf O Hf O O O O Hf Hf Hf O O O O Lu O O Lu O Lu O O P O O O O Lu O O O Lu P O O Lu", "tags": "1100011110000011101010000110011010101000100101000000110010011111111111001212111211112212122112111112212212221221121221222122121222221111221212111111111111111111111111", "positions_angstrom": [[1.85, 0.139, 13.122], [6.32, 2.317, 10.956], [5.775, 4.204, 5.366], [0.482, 7.724, 6.009], [7.397, 4.171, 7.376], [2.952, 3.584, 9.688], [5.656, 9.966, 10.82], [2.719, 6.704, 11.936], [0.432, 3.642, 14.746], [7.151, 4.893, 5.929], [1.87, 5.605, 8.245], [2.647, 4.184, 8.255], [4.549, 8.046, 6.267], [10.038, 4.964, 7.241], [6.729, 2.55, 9.414], [7.536, 5.188, 9.875], [6.559, 6.436, 9.527], [0.224, 9.252, 5.465], [7.643, 7.655, 9.492], [6.677, 8.81, 7.38], [7.858, 2.07, 11.601], [1.114, 0.074, 5.917], [10.056, 5.0, 5.609], [2.691, 8.866, 8.17], [0.391, 0.531, 7.286], [2.985, 5.09, 11.734], [3.473, 3.588, 11.207], [0.072, 7.45, 7.585], [1.223, 1.496, 5.136], [10.136, 5.993, 9.727], [2.21, 2.016, 15.31], [8.544, 4.627, 5.105], [2.772, 9.089, 9.826], [0.797, 4.043, 5.129], [5.499, 0.969, 11.354], [3.434, 2.932, 5.42], [6.847, 10.112, 9.726], [5.918, 7.465, 6.898], [4.088, 4.281, 7.519], [10.306, 6.548, 5.127], [4.011, 7.337, 12.671], [8.363, 1.619, 7.471], [0.286, 5.98, 8.265], [9.59, 3.731, 10.719], [2.669, 10.062, 5.971], [7.905, 5.876, 13.382], [9.507, 0.617, 8.093], [7.537, 9.067, 8.726], [5.611, 6.534, 8.19], [2.092, 7.518, 5.957], [8.942, 9.605, 8.198], [4.738, 3.371, 6.323], [0.123, 1.57, 11.828], [9.628, 1.27, 9.576], [7.131, 2.637, 7.86], [1.788, 3.089, 7.383], [8.824, 6.035, 12.01], [5.706, 2.26, 7.093], [6.842, 6.506, 5.961], [6.454, 6.581, 13.174], [4.339, 9.41, 10.086], [9.389, 2.136, 10.919], [5.536, 7.38, 12.162], [5.508, 6.633, 10.724], [5.129, 3.426, 11.338], [2.393, 7.672, 10.633], [6.03, 8.922, 11.999], [1.957, 10.393, 10.465], [1.687, 0.952, 11.765], [9.005, 5.24, 10.615], [1.808, 2.898, 5.745], [3.081, 8.616, 6.605], [9.273, 7.882, 20.05], [2.134, 9.021, 23.891], [0.627, 5.342, 18.243], [5.635, 9.019, 23.887], [5.644, 5.94, 20.28], [0.407, 6.749, 19.677], [0.277, 8.168, 17.961], [3.886, 2.622, 23.453], [9.164, 2.607, 19.474], [3.916, 1.57, 19.672], [3.812, 5.321, 18.253], [7.46, 0.351, 18.241], [3.888, 4.091, 22.062], [7.387, 4.09, 22.071], [6.012, 3.594, 17.272], [2.144, 6.578, 23.836], [2.169, 7.929, 19.653], [0.384, 4.094, 22.074], [7.384, 2.617, 23.458], [0.609, 6.253, 15.407], [3.744, 2.613, 17.839], [9.134, 6.577, 23.842], [3.817, 6.646, 19.765], [0.337, 1.492, 19.829], [0.172, 0.2, 18.317], [9.214, 0.966, 14.873], [2.191, 5.393, 20.235], [2.138, 3.77, 23.883], [7.389, 1.365, 21.871], [5.61, 9.454, 18.334], [3.893, 6.619, 21.877], [0.377, 1.368, 21.876], [9.252, 5.35, 20.218], [5.638, 5.208, 22.359], [0.382, 9.34, 22.077], [7.388, 6.618, 21.88], [4.429, 7.816, 18.139], [3.883, 9.339, 22.07], [9.133, 3.769, 23.891], [9.502, 7.385, 16.152], [2.225, 4.129, 18.375], [3.886, 7.87, 23.464], [1.848, 9.53, 18.337], [0.384, 7.873, 23.471], [9.135, 5.21, 22.367], [2.047, 0.176, 20.177], [5.636, 1.326, 23.823], [7.385, 7.87, 23.467], [3.884, 1.364, 21.871], [9.082, 0.171, 20.288], [7.387, 9.337, 22.073], [5.636, 6.575, 23.837], [9.014, 9.289, 18.66], [0.383, 2.622, 23.461], [2.02, 2.676, 19.774], [5.636, 10.453, 22.354], [0.387, 6.62, 21.885], [9.133, 9.021, 23.895], [2.133, 10.457, 22.36], [5.632, 3.767, 23.884], [7.561, 6.409, 19.63], [5.62, 0.139, 20.194], [3.808, 0.052, 18.354], [8.725, 6.437, 17.689], [2.133, 1.33, 23.828], [9.133, 10.457, 22.361], [7.408, 1.588, 19.826], [2.138, 5.21, 22.361], [7.775, 4.309, 13.624], [9.131, 1.326, 23.834], [5.736, 2.569, 19.367], [7.172, 4.664, 18.608], [0.773, 0.155, 14.876], [7.103, 8.283, 18.907], [8.68, 9.173, 16.599], [8.923, 3.042, 14.717], [5.805, 1.967, 16.05], [4.078, 6.34, 16.42], [8.046, 3.111, 16.638], [5.599, 9.886, 16.421], [1.493, 3.298, 15.775], [2.495, 4.41, 16.152], [5.578, 5.043, 16.11], [0.474, 8.509, 14.702], [2.787, 7.439, 15.133], [9.211, 4.285, 18.078], [2.157, 10.066, 16.442], [0.777, 2.989, 17.157], [2.692, 2.28, 11.798], [7.47, 0.512, 16.106], [1.394, 7.259, 14.573], [8.518, 6.702, 14.624], [1.497, 6.852, 13.053], [3.91, 0.969, 16.333]]}, "structure_after_r2SCAN": {"cell_angstrom": [10.5, 10.5, 29.0], "elements": "O Si O Si O O Si Si O Si O Si O O O O Si O O O O Si Si O O O Si O O O O O Si O O O O Si O O O O Si O O Si Si Si O O O Si O O Si O O O O O O Si Si O O O O O Si Si Si Si O O O O O Hf O Hf O Hf O O O O Hf O O O Hf O O O Hf Hf O O O O O Hf O O O Hf O O O O O Hf Hf Hf Hf Hf Hf O O Hf O O O O Hf Hf O Hf O O Hf O Hf O O O O Hf Hf Hf O O O O Lu O O Lu O Lu O O P O O O O Lu O O O Lu P O O Lu", "tags": "1100011110000011101010000110011010101000100101000000110010011111111111001212111211112212122112111112212212221221121221222122121222221111221212111111111111111111111111", "positions_angstrom": [[1.892, 0.036, 13.053], [6.375, 2.26, 10.968], [5.775, 4.204, 5.366], [0.482, 7.724, 6.009], [7.397, 4.171, 7.376], [2.963, 3.541, 9.67], [5.702, 9.917, 10.855], [2.846, 6.655, 11.861], [0.75, 3.301, 14.78], [7.151, 4.893, 5.929], [1.87, 5.605, 8.245], [2.647, 4.184, 8.255], [4.549, 8.046, 6.267], [10.038, 4.964, 7.241], [6.765, 2.501, 9.421], [7.587, 5.159, 9.816], [6.602, 6.409, 9.499], [0.224, 9.252, 5.465], [7.663, 7.642, 9.465], [6.677, 8.81, 7.38], [7.92, 2.031, 11.604], [1.114, 0.074, 5.917], [10.056, 5.0, 5.609], [2.691, 8.866, 8.17], [0.391, 0.531, 7.286], [3.118, 5.049, 11.682], [3.532, 3.53, 11.174], [0.072, 7.45, 7.585], [1.223, 1.496, 5.136], [10.16, 5.991, 9.732], [2.578, 1.702, 15.282], [8.544, 4.627, 5.105], [2.81, 9.073, 9.818], [0.797, 4.043, 5.129], [5.58, 0.911, 11.43], [3.434, 2.932, 5.42], [6.858, 10.101, 9.734], [5.918, 7.465, 6.898], [4.088, 4.281, 7.519], [10.306, 6.548, 5.127], [4.105, 7.328, 12.618], [8.363, 1.619, 7.471], [0.286, 5.98, 8.265], [9.622, 3.71, 10.692], [2.669, 10.062, 5.971], [7.994, 5.759, 13.391], [9.507, 0.617, 8.093], [7.537, 9.067, 8.726], [5.611, 6.534, 8.19], [2.092, 7.518, 5.957], [8.942, 9.605, 8.198], [4.738, 3.371, 6.323], [0.18, 1.579, 11.819], [9.664, 1.25, 9.572], [7.131, 2.637, 7.86], [1.788, 3.089, 7.383], [8.834, 6.0, 11.984], [5.706, 2.26, 7.093], [6.842, 6.506, 5.961], [6.522, 6.474, 13.215], [4.375, 9.388, 10.125], [9.44, 2.118, 10.905], [5.648, 7.306, 12.174], [5.6, 6.567, 10.737], [5.18, 3.364, 11.313], [2.465, 7.631, 10.589], [6.145, 8.852, 11.999], [1.98, 10.376, 10.425], [1.728, 0.913, 11.739], [9.03, 5.216, 10.592], [1.808, 2.898, 5.745], [3.081, 8.616, 6.605], [9.705, 7.531, 19.993], [2.593, 8.656, 23.812], [1.071, 5.002, 18.174], [6.093, 8.654, 23.808], [6.096, 5.583, 20.201], [0.842, 6.404, 19.602], [0.684, 7.82, 17.91], [4.344, 2.257, 23.374], [9.601, 2.248, 19.38], [4.353, 1.196, 19.607], [4.279, 4.931, 18.174], [7.879, 0.021, 18.18], [4.346, 3.726, 21.983], [7.846, 3.725, 21.992], [6.428, 3.292, 17.192], [2.602, 6.213, 23.756], [2.623, 7.551, 19.556], [0.843, 3.729, 21.995], [7.843, 2.252, 23.378], [0.81, 5.922, 15.25], [4.139, 2.252, 17.784], [9.593, 6.212, 23.763], [4.276, 6.273, 19.676], [0.778, 1.137, 19.748], [0.617, -0.146, 18.229], [9.539, 0.729, 14.782], [2.659, 5.021, 20.157], [2.597, 3.405, 23.804], [7.848, 1.0, 21.792], [6.046, 9.096, 18.243], [4.352, 6.254, 21.798], [0.836, 1.003, 21.797], [9.701, 4.993, 20.134], [6.096, 4.843, 22.28], [0.841, 8.975, 21.998], [7.846, 6.253, 21.801], [4.864, 7.448, 18.044], [4.342, 8.974, 21.991], [9.592, 3.404, 23.812], [9.794, 7.096, 16.087], [2.661, 3.771, 18.357], [4.345, 7.505, 23.385], [2.278, 9.162, 18.256], [0.843, 7.508, 23.392], [9.594, 4.844, 22.288], [2.481, -0.197, 20.092], [6.095, 0.96, 23.744], [7.844, 7.505, 23.388], [4.342, 0.999, 21.792], [9.534, -0.176, 20.215], [7.846, 8.972, 21.994], [6.095, 6.21, 23.758], [9.444, 8.955, 18.616], [0.842, 2.256, 23.382], [2.462, 2.313, 19.745], [6.094, 10.088, 22.275], [0.846, 6.255, 21.806], [9.592, 8.656, 23.816], [2.592, 10.092, 22.281], [6.091, 3.402, 23.805], [8.006, 6.057, 19.552], [6.07, -0.222, 20.121], [4.252, -0.314, 18.288], [9.128, 6.088, 17.625], [2.592, 0.964, 23.749], [9.592, 10.092, 22.282], [7.842, 1.255, 19.754], [2.597, 4.845, 22.282], [7.968, 4.187, 13.613], [9.59, 0.961, 23.755], [6.159, 2.211, 19.298], [7.608, 4.293, 18.532], [1.061, -0.094, 14.921], [7.541, 7.932, 18.835], [9.098, 8.907, 16.553], [9.22, 2.805, 14.52], [6.199, 1.659, 15.99], [4.433, 5.972, 16.33], [8.452, 2.824, 16.497], [6.03, 9.543, 16.344], [1.85, 2.967, 15.767], [2.844, 4.096, 16.103], [5.975, 4.722, 16.012], [0.798, 8.253, 14.772], [3.048, 7.028, 15.068], [9.658, 3.925, 17.983], [2.59, 9.726, 16.375], [1.184, 2.628, 17.163], [2.754, 2.226, 11.783], [7.865, 0.23, 16.037], [1.643, 6.972, 14.526], [8.65, 6.584, 14.605], [1.637, 6.732, 12.978], [4.319, 0.64, 16.276]]}, "run_times": ["melt and quench of 2 cells with the learned potential PET-MAD, 64 runs (166 atoms): 4,031 to 7,036 s each on 4 vCPUs (AMD EPYC).", "r²SCAN relaxation, 126 runs (166 atoms): 109 to 1,159 s each on 16 vCPUs (AMD EPYC, Intel Xeon).", "HSE06 single point, 4 runs (166 atoms): 487 to 1,197 s each on 16 vCPUs (AMD EPYC, Intel Xeon)."]}